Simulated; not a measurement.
{"formula": "MoSeS", "space_group": "P6_3mc", "property": "point defect", "of": {"defect": "Nb on Mo's site"}, "method": {"name": "r²SCAN+rVV10 supercell at one k-point, searched from several starting structures in PBEsol, corrected for its size, and set against HSE06's band edges", "program": "VASP 6.6.1, with our DFT code for the band edges and the permittivity, and pydefect 0.10.1 for the correction", "known_error": "Twenty-four acceptors' levels were 0.26 eV from measured ones on average, and mostly too deep; formation energies were 0.5 eV off for Schottky and Frenkel pairs, nearly all in halides, and a like calculation of neutral oxygen vacancies was 0.8 eV off."}, "notes": ["Charges from +1 to −1 were calculated, in a supercell of 54 atoms whose images lie 9.7 Å apart. There, at one mean-value k-point, away from Γ, VASP relaxed eight defect structures with PBEsol, and then, with r²SCAN+rVV10, the best at each charge that the defect held. A relaxation stops, often at its first step in the second functional, once it is predicted to gain under 4 meV more in the first or 8 meV in the second, and that gain is counted. One that runs out of steps may have up to 50 meV left. The size correction (after Kumagai and Oba) uses a static permittivity of 6.4 to 15.8 by axis.", "Where Nb has a partly filled d or f shell, its levels are less sure, since r²SCAN misplaces such a shell.", "Only the nearest neighbours are listed, so longer bonds may be left out."], "caution": "Some of these results are doubtful; see the notes after them.", "structure": {"cell": {"a": 3.238, "c": 12.733}, "sites": [["Mo", "2b", "1/3", "2/3", 0], ["Se", "2b", "1/3", "2/3", 0.367], ["S", "2b", "1/3", "2/3", 0.6195]], "relaxed_in": "r²SCAN+rVV10", "starting_structure": "a calculated one from the Open Quantum Materials Database"}, "values": {"host_band_gap_eV": 1.36, "stable_charges": [0, -1], "transition_levels": [{"charges": "0/-1", "above_valence_band_eV": 0.08, "below_conduction_band_eV": 1.28, "kind": "shallow acceptor"}], "formation_energy_with_fermi_level_at_valence_band_top_eV": {"0": 0.37, "-1": 0.45}, "formation_energy_with_fermi_level_in_mid_gap_eV": -0.23, "growth_for_these_energies": {"favours_the_defect": "most", "chemical_potentials_from_elements_at_0_K_eV": {"Nb": -2.68, "Mo": -1.92}, "in_equilibrium_with": ["the phases into which the crystal would decompose, in its place", "solid Mo₃Se₄S₂ from our own calculations", "solid Nb₃S₅ from the Materials Project", "solid NbSe₃ from the Materials Project"]}}, "ground_state": {"method": "r²SCAN+rVV10", "program": "our DFT code", "energy_above_hull_meV_per_atom": 6, "magnetic_order": "none"}, "notes_on_the_results": {"notes": ["Aligned by the mean electrostatic potential, HSE06's valence-band top lies 0.24 eV below r²SCAN+rVV10's, and its conduction-band bottom 0.19 eV above r²SCAN+rVV10's, whose gap is 0.93 eV with the supercell's settings. Unless it is said below, a deep level stays put while those edges move, so its depth changes by that edge's shift.", "The level (0/−1) is shallow: no deeper state of its hole was found by a search that began in PBEsol, and a hydrogen-like model with a calculated band mass of 0.82 free-electron masses binds it by roughly 0.082 eV.", "At a charge of −1, it has 3 S at 2.46 Å and 3 Se at 2.57 Å, where Mo had 3 S at 2.41 Å and 3 Se at 2.52 Å.", "These energies put the crystal 6 meV per atom above its competing phases of other formulas, which is within the functional's error, so it is taken as level with them, which narrows the chemical potentials' range or fixes them.", "With the Fermi level at the valence-band top, the formation energy is 0.65 eV at a charge of +1. By these runs that charge is never stable, and in a larger cell the defect may not keep it.", "With the Fermi level less than 0.91 eV below the conduction-band bottom its energy is below zero, so it would form until it had pushed the Fermi level back.", "The remaining notes are on the crystal's structure and ground state.", "At its size, the gap in r²SCAN+rVV10 is typically 20 to 40% too narrow, by our tests, and can be under half the real one."]}, "run_times": {"this_property": ["Our DFT code, r²SCAN single point, 2 runs (6 atoms): 5 s (98 k-points) and 7 s (432 k-points) on 4 vCPUs (AMD EPYC).", "Our DFT code, r²SCAN single point with band energies, 4 runs (6 atoms): from 6 s (243 k-points, bands at 4 k-points) to 13 s (300 k-points, bands at 124 k-points) on 4 vCPUs (AMD EPYC), summing to 35 s.", "Our DFT code, HSE06 single point with band energies (6 atoms, 243 k-points, bands at 1 k-point): 30 s on 16 vCPUs (AMD EPYC).", "Our DFT code, HSE06 single point (6 atoms, 243 k-points): 23 s on 16 vCPUs (AMD EPYC).", "Our DFT code, r²SCAN DFPT Γ-point phonons, permittivity and Born charges with their ground state (6 atoms, 243 k-points, further k-points of its own for the field's response): 23 s on 16 vCPUs (AMD EPYC).", "pydefect, finite-size charge corrections, 8 runs: 2 to 3 s each on 4 vCPUs, summing to 21 s.", "Its runs, timed or not, include those on the perfect crystal, and any on an element, but not those behind its hull of competing phases."]}}